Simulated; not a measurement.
{"formula": "GaAlO2", "space_group": "R-3m", "property": "Seebeck coefficient against doping and temperature", "of": {"carriers": "holes"}, "method": {"name": "Boltzmann equation at a constant relaxation time, on r²SCAN's bands with spin–orbit coupling", "program": "The DFT code and BoltzTraP2 26.3.1", "known_error": "In our tests on six undoped semimetals at 300 K, it had the wrong sign in four, and missed the measured coefficients by 9 to 177 μV/K. In later tests with the DFT code on ScAs and WSi₂, whose bands overlap by over 1 eV, it had the right signs, and missed their small coefficients by up to 7 μV/K. In our tests on 18 doped crystals with gaps under 1 eV in r²SCAN, it missed 76 measured coefficients by 24 μV/K in the median, and nine in ten by under 100."}, "notes": ["BoltzTraP2 interpolated the bands from 519 k-points that symmetry leaves distinct, and misses further points near the edges by about 3 meV.", "Each mass is that of one parabolic band with as many holes and the same conductivity or Seebeck coefficient. Those are of the holes alone, and count the undoped crystal's own among them.", "While one sign of carrier conducts, the coefficient depends on how the relaxation time changes with energy, and not on its length. The second set of values has scattering in proportion to the density of states, which in doped crystals missed measurements by more, nearly always falling short, and sometimes had the wrong sign. Among undoped semimetals it had the measured sign in CoSi, NbP, NbAs, TaAs and ScAs, but on r²SCAN's bands not in Fe₂VAl.", "Doping only moves the Fermi level in the static crystal's bands, which is crude at 10²¹ per cm³. Phonon drag and polarons are left out, and whether the crystal can be so doped or so heated isn't calculated."], "caution": "Some of these results are doubtful; see the notes after them.", "values": {"net_doping_per_cm3": [1e+18, 1e+19, 1e+20, 1e+21], "seebeck_coefficient_microvolt_per_K": {"300 K": [73, 77, 34, null], "600 K": [56, 61, 61, null], "900 K": [34, 38, 61, null]}, "seebeck_coefficient_with_scattering_by_density_of_states_microvolt_per_K": {"300 K": [112, 101, 14, null], "600 K": [94, 89, 36, null], "900 K": [79, 76, 46, null]}, "seebeck_coefficient_by_axis_microvolt_per_K": {"a": {"300 K": [81, 83, 34, null], "600 K": [64, 69, 62, null], "900 K": [42, 46, 64, null]}, "c": {"300 K": [-156, -148, -12, null], "600 K": [-209, -210, -134, null], "900 K": [-228, -230, -221, null]}}, "conductivity_over_relaxation_time_1e18_per_ohm_m_s": {"300 K": [11, 13, 36, null], "600 K": [20, 21, 35, null], "900 K": [28, 29, 37, null]}, "conductivity_over_relaxation_time_by_axis_1e18_per_ohm_m_s": {"a": {"300 K": [16, 18, 53, null], "600 K": [29, 30, 52, null], "900 K": [41, 42, 55, null]}, "c": {"300 K": [1.1, 0.96, 0.46, null], "600 K": [1.8, 1.7, 0.65, null], "900 K": [2.5, 2.4, 1.2, null]}}, "undoped_seebeck_coefficient_microvolt_per_K": {"300 K": 72, "600 K": 55, "900 K": 33}, "undoped_seebeck_coefficient_with_scattering_by_density_of_states_microvolt_per_K": {"300 K": 113, "600 K": 94, "900 K": 79}, "undoped_seebeck_coefficient_by_axis_microvolt_per_K": {"a": {"300 K": 80, "600 K": 64, "900 K": 41}, "c": {"300 K": -156, "600 K": -209, "900 K": -228}}, "undoped_conductivity_over_relaxation_time_1e18_per_ohm_m_s": {"300 K": 11, "600 K": 20, "900 K": 28}, "undoped_conductivity_over_relaxation_time_by_axis_1e18_per_ohm_m_s": {"a": {"300 K": 16, "600 K": 29, "900 K": 41}, "c": {"300 K": 1.2, "600 K": 1.9, "900 K": 2.6}}, "undoped_carriers_of_each_sign_per_cm3": {"300 K": 1.9e+19, "600 K": 4e+19, "900 K": 6.9e+19}, "fermi_level_below_the_valence_band_top_eV": {"300 K": [0.06, 0.07, 0.19, null], "600 K": [0.08, 0.09, 0.19, null], "900 K": [0.11, 0.12, 0.19, null]}, "conductivity_mass_in_electron_masses": {"300 K": [0.057, 0.058, 0.079, null], "600 K": [0.071, 0.071, 0.087, null], "900 K": [0.087, 0.088, 0.1, null]}, "seebeck_mass_in_electron_masses": {"300 K": [0.36, 0.35, 0.25, null], "600 K": [0.3, 0.3, 0.26, null], "900 K": [0.28, 0.28, 0.27, null]}, "highest_power_factor_over_relaxation_time_1e10_W_per_m_K2_s": {"300 K": 9.3, "600 K": 14, "900 K": 16}, "doping_at_that_power_factor_per_cm3": {"300 K": 3e+19, "600 K": 7e+19, "900 K": 2e+20}, "seebeck_coefficient_at_that_power_factor_microvolt_per_K": {"300 K": 74, "600 K": 67, "900 K": 59}, "overlap_of_these_bands_eV": 0.05}, "structure": {"cell": {"a": 2.801, "c": 18.183}, "sites": [["Ga", "3a", 0, 0, 0], ["Al", "3b", 0, 0, 0.5], ["O", "6c", 0, 0, 0.1128]], "relaxed_in": "r²SCAN", "starting_structure": "a calculated one from the Alexandria database"}, "ground_state": {"method": "r²SCAN", "program": "dft", "energy_above_hull_meV_per_atom": 97, "magnetic_order": "none"}, "notes_on_the_results": {"notes": ["The undoped crystal's own electrons and holes change the coefficient by 10 μV/K or more up to 10¹⁹ per cm³ at 300 K, up to 10²⁰ at 600 K and up to 10²⁰ at 900 K, and the second set's often at heavier doping and lower temperature too. Those values hang on the overlap, and on giving electrons and holes the same relaxation time. r²SCAN can close a real gap. HSE06 gives these bands a gap of 0.08 eV.", "The bands have an overlap of 0.05 eV, against an overlap of 0.11 eV without spin–orbit coupling. A narrow gap or an overlap can change much with the method, and these results with it.", "Within 0.3 eV of their top, the valence bands have maxima at a point near k = (0.33, 0.34, 0.53) (6 valleys) and at a point near k = (0.33, 0.34, 0.05) (6 valleys, 0.02 eV lower). Here k is in the reciprocal axes of the conventional cell. Valleys with a barrier of under 15 meV between them count as one.", "If the real crystal has a gap, even HSE06 may leave it too narrow or closed, since the structure was relaxed without one, which can move the bonds that set it.", "The undoped values hang on the overlap, and the coefficient above all on the assumption that electrons and holes have the same relaxation time.", "A null Seebeck coefficient at one doping is where the Fermi level would lie over 0.5 eV beyond the overlap, which wasn't calculated.", "The values without an axis are for grains of all orientations side by side. It can conduct under 5% as well along c as it does at best, so the coefficient there is of little use, and a few carriers of the other sign can set it.", "The highest power factor is sought among the dopings of 10¹⁷ to 10²¹ per cm³ that give the coefficient the carriers' own sign, and leave the Fermi level within 0.5 eV of the overlap. At 300, 600 and 900 K its coefficient is under 100 μV/K in size, so the carriers' own conduction of heat would leave a poor thermoelectric.", "The remaining notes are on the crystal's structure and ground state.", "The ground state's bands, in r²SCAN, touch or overlap only slightly, and that functional can close a real gap."]}, "run_times": {"this_property": ["r²SCAN+SOC single point with band energies (4 atoms, 400 k-points, bands at 104 k-points): 7 s on 4 vCPUs (AMD EPYC).", "r²SCAN+SOC single point with band energies, 2 runs (4 atoms, 400 k-points): 7 s (bands at 190 k-points) and 9 s (bands at 261 k-points) on 16 vCPUs (AMD EPYC).", "BoltzTraP2, band interpolation and Boltzmann transport (4 atoms, 2 bands, 519 irreducible k-points): 8 s on 4 vCPUs (Intel Xeon).", "BoltzTraP2, band interpolation and search for valleys (4 atoms, 2 bands, 519 irreducible k-points): 8 s on 4 vCPUs (Intel Xeon).", "Together these used 5.8 vCPU-minutes."]}}